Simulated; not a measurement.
{"formula": "HgC4N2H4Cl2", "space_group": "Imma", "property": "lattice thermal conductivity", "of": {"temperature_K": 600}, "method": {"name": "the phonons' Boltzmann equation by relaxation times, with three-phonon and isotope scattering, and wave-like tunnelling between branches, on forces from r²SCAN+rVV10", "program": "The DFT code and phono3py 4.13, with our own scripts for the force constants", "known_error": "In our tests near 300 K, some in PBEsol, crystals that were too anharmonic for this method or had imaginary modes came out at 0.3 to 4 times the measured value."}, "notes": ["Hydrogen's zero-point motion is large, and its effect on the force constants is left out.", "Wavevectors q are in the reciprocal axes of the conventional cell.", "The values leave out spin–orbit coupling.", "The remaining notes are on the crystal's structure and ground state.", "Another structure of this formula may hold other molecules, as an isomer does, and then isn't a form of the same compound.", "The gap in r²SCAN+rVV10 is typically 20 to 30% too narrow, by our tests."], "caution": "Some of these results are doubtful; see the notes after them.", "structure": {"cell": {"a": 7.142, "b": 7.239, "c": 12.899}, "sites": [["Hg", "4c", 0.25, 0.25, 0.25], ["C", "8i", 0.0964, 0.25, 0.5979], ["C", "8i", 0.1868, 0.25, 0.5022], ["N", "8i", 0.0923, 0.25, 0.4137], ["H", "8i", 0.1769, 0.25, 0.6688], ["H", "8i", 0.1622, 0.25, 0.0052], ["Cl", "8h", 0, 0.0044, 0.1749]], "relaxed_in": "r²SCAN+rVV10", "starting_structure": "a measured one from the Crystallography Open Database"}, "values": {"conductivity_W_per_m_K": null}, "ground_state": {"method": "r²SCAN+rVV10", "program": "dft", "energy_above_hull_meV_per_atom": 312, "magnetic_order": "none"}, "notes_on_the_results": {"notes": ["The conductivity isn't settled, since the fitted force constants give imaginary phonons, among them one of 5i cm⁻¹ at q = (0, 1/6, 0) (in the Brillouin zone of Imma), moving the atoms mostly along a, with 53% of its kinetic energy on Hg, 19% on Cl and 17% on C, which may be the fit's error or a real instability.", "With the imaginary modes simply left out, phono3py gives 0.68 W/(m K) at 600 K, as a mean over directions, with principal values from 0.26 to 1.2. That is by relaxation times and tunnelling, and without four-phonon scattering. It may be far off, and counts as no value. In our test in DFT, five real crystals with modes of up to 110i cm⁻¹ came out at 0.3 to 1.9 times their measured conductivities.", "In its harmonic spectrum, by frozen waves, a mode at Γ or on the zone's boundary is too soft, beside the calculation's noise, to be sure of its frequency or that it's real.", "The remaining notes are on the crystal's structure and ground state.", "Its volume ends 5% smaller than in the measured structure from which it began. The calculation leaves out thermal and zero-point expansion.", "Another structure of this formula, a measured one (COD 2203719) in space group C2/m, lies 53 meV per atom below the crystal."]}, "run_times": {"this_property": ["Drawing of randomly displaced supercells: 3 s on 4 vCPUs (AMD EPYC).", "r²SCAN+rVV10 single point, 56 runs: from 5 s (78 atoms, 4 k-points) to 30 s (130 atoms, 9 k-points) on 16 vCPUs, summing to 10 min.", "r²SCAN+rVV10 single point, 2 runs (78 atoms, 2 k-points): 9 s each on 4 vCPUs (Intel Xeon).", "r²SCAN DFPT permittivity and Born charges with their ground state (26 atoms, 72 k-points, further k-points of its own for the field's response): 9 s on 16 vCPUs (AMD EPYC).", "phono3py, harmonic phonons, after a fit of force constants to given forces (26 atoms, 210 q-points): 91 s on 16 vCPUs (Intel Xeon).", "phono3py, phonon Boltzmann transport by relaxation times with three-phonon scattering, after a fit of force constants to given forces (26 atoms, 210 q-points): 3.3 min on 16 vCPUs (AMD EPYC).", "Together these used 4.1 vCPU-hours."]}}